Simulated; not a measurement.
{"formula": "Sr2CaIrO6", "space_group": "P2_1/c", "property": "effective masses", "method": {"name": "r²SCAN without spin–orbit coupling or phonons, as the bare bands' conductivity masses, averaged over each edge's carriers at 300 K", "program": "The DFT code and BoltzTraP2 26.3.1"}, "notes": ["A carrier's mass is the harmonic mean over directions.", "The distance to the next band is the least at one k-point, among the states within 0.1 eV of the edge.", "Spin–orbit coupling on its heavy atoms can change the masses markedly.", "The moments are held in their order, which a real crystal may have lost at 300 K. Another order, even of nearly the same energy, can halve or double a heavy mass.", "Coordinates of k are in the reciprocal axes of the conventional cell.", "The remaining notes are on the crystal's structure and ground state.", "The magnetic orders were compared without spin–orbit coupling, which is strong on Ir, and can change which is lowest.", "r²SCAN can choose the wrong magnetic order, or give one to a crystal that really has none."], "caution": "Some of these results are doubtful; see the notes after them.", "structure": {"cell": {"a": 5.751, "b": 5.856, "c": 9.969, "beta": 124.9}, "sites": [["Sr", "4e", 0.2596, 0.0437, 0.7497], ["Ca", "2a", 0, 0, 0], ["Ir", "2d", 0.5, 0, 0.5], ["O", "4e", 0.1931, 0.0232, 0.2716], ["O", "4e", 0.2702, 0.69, 0.0391], ["O", "4e", 0.3585, 0.2313, 0.0445]], "relaxed_in": "r²SCAN", "starting_structure": "a calculated one from the Materials Project"}, "values": {"electron_mass_mₑ": 1.2, "electron_masses_by_direction_mₑ": {"along b": 0.73, "along a": 0.92, "normal to the ab plane": 22}, "electron_density_of_states_mass_mₑ": 1.7, "effective_density_of_conduction_states_at_300_K_per_cm3": 5.7e+19, "conduction_bottom_at": "zone-boundary point k = (0, 0, 0.5)", "distance_to_the_next_conduction_band_of_its_spin_eV": 0.31, "hole_mass_mₑ": 3.5, "hole_masses_by_direction_mₑ": {"along b": 2.2, "at 2° from a": 2.7, "at 2° from the normal to the ab plane": 39}, "hole_density_of_states_mass_mₑ": 4.2, "effective_density_of_valence_states_at_300_K_per_cm3": 2.1e+20, "valence_top_at": "zone-boundary point k = (0.5, 0.5, 0)", "distance_to_the_next_valence_band_of_its_spin_eV": 0.13}, "ground_state": {"method": "r²SCAN", "program": "dft", "energy_above_hull_meV_per_atom": 0, "magnetic_order": "antiferromagnetic"}, "notes_on_the_results": {"notes": ["The gap of these bands, 0.63 eV, is well under HSE06's, 1.81, so their edges may be other states than the real ones, or have other shapes.", "The remaining notes are on the crystal's structure and ground state.", "Without a U, the gap in r²SCAN of a compound with moments on an open d shell can be several times too narrow."], "on_the_method": {"known_error": "We have no test on magnets or on bands as narrow as its holes', whose masses depend strongly on the functional, and whose real carriers often hop as small polarons."}}, "run_times": {"this_property": ["r²SCAN single point with band energies, 5 runs (20 atoms, 150 k-points, spin-polarised): from 62 s (bands at 320 k-points) to 2.7 min (bands at 261 k-points) on 16 vCPUs, summing to 8.0 min.", "BoltzTraP2, band interpolation and Boltzmann transport (20 atoms, 12 bands, 615 irreducible k-points): 9 s on 4 vCPUs (AMD EPYC).", "Together these used 2.2 vCPU-hours."]}}